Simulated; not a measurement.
{"formula": "Y6Pd5Sn", "space_group": "Cmmm", "property": "relaxed structure and formation energy", "method": {"name": "r²SCAN", "program": "dft", "known_error": "On alloys and other crystals with few anions or none in our tests, it missed measured formation enthalpies by 0.05 eV per atom and volumes by 1.5% on average. Its competing phases and elements may have used any of our builds. Put on one zero, their energies agreed within 0.13 meV per atom in nine of ten, but about one magnetic run in fifty ended in another state."}, "notes": ["A learned potential took the relaxation's first steps, and DFT finished it. No distortion of lower symmetry was looked for, except any that an order of spins or orbitals brings, so the crystal may be unstable against one.", "The values with spin–orbit coupling rest on a further run, with no atom moved. All the others leave it out.", "The hull is built from a list of measured and predicted phases of these elements, in the same method. Most of those were relaxed by a learned potential and then loosely by DFT, which in a few left the potential's cell as it was.", "In our tests the cohesive energies of 22 transition metals missed by 0.4 eV per atom on average, and a compound carries its elements' errors in proportion.", "The states at the Fermi level are averaged over about 0.1 eV.", "A label such as Y1 counts that element's sites, in the structure's order.", "The formation energy is relative to hcp Y (ferromagnetic in r²SCAN, unlike the real metal; the moments lower that metal by about 40 meV per Y atom), fcc Pd (ferromagnetic in r²SCAN, unlike the real metal; the moments lower that metal by about 10 meV per Pd atom) and grey Sn.", "Our list of phases has no other structure of this formula, so none was compared.", "r²SCAN puts grey tin, the reference for Sn, about 0.1 eV per atom too far below white tin, the metal (against the real difference in Mehl et al., arXiv:2010.07168). So a metal's formation energy can be about 0.1 eV too high for each Sn atom, as our fit to measured intermetallics also finds, with a wide scatter. That changes its energy above the hull only where elemental Sn is a competing phase."], "values": {"formation_energy_eV_per_atom": -0.848, "energy_above_hull_meV_per_atom": 73, "cohesive_energy_eV_per_atom": 4.89, "band_gap_eV": 0.0, "states_at_fermi_level_per_eV_per_atom": 0.62, "unenhanced_sommerfeld_coefficient_mJ_per_K2_per_mol_of_atoms": 1.45, "density_g_per_cm3": 7.34, "volume_Å3_per_atom": 22.33, "magnetic_order": "none", "formation_energy_with_spin_orbit_eV_per_atom": -0.845, "band_gap_with_spin_orbit_eV": 0.0, "states_at_fermi_level_with_spin_orbit_per_eV_per_atom": 0.61, "dimensions_of_bonding": 3, "is_polar": false, "nearest_neighbours_Å": {"Y–Pd": 3.0, "Y–Sn": 3.13}, "neighbours": {"Y1": "6 Pd (4 at 3.01 and 2 at 3.02 Å), 2 Sn at 3.13 Å and 5 Y (1 at 3.35 and 4 at 3.60 Å)", "Y2": "7 Pd at 3.00 to 3.14 Å, 1 Sn at 3.15 Å and 6 Y at 3.44 to 3.61 Å", "Pd1": "8 Y (4 at 3.01 and 4 at 3.12 Å), 4 Pd at 3.54 Å and 2 Sn at 3.55 Å", "Pd2": "8 Y (2 at 3.00, 2 at 3.01 and 4 at 3.06 Å) and 6 Pd (2 at 3.54 and 4 at 3.56 Å)", "Pd3": "8 Y (2 at 3.02, 4 at 3.10 and 2 at 3.14 Å), 2 Sn at 3.45 Å and 2 Pd at 3.56 Å", "Sn": "8 Y (4 at 3.13 and 4 at 3.15 Å) and 6 Pd (4 at 3.45 and 2 at 3.55 Å)"}, "lowest_mixture_of_other_formulas": [{"formula": "YPd", "space_group": "Cmcm", "share_of_atoms": 0.7, "formation_energy_eV_per_atom": -0.921, "structure_is_from": "the Materials Project"}, {"formula": "Y2Pd2Sn", "space_group": "P4/mbm", "share_of_atoms": 0.167, "formation_energy_eV_per_atom": -0.963, "structure_is_by_analogy": true}, {"formula": "Y5Sn3", "space_group": "P6_3/mcm", "share_of_atoms": 0.133, "formation_energy_eV_per_atom": -0.866, "structure_is_from": "the Materials Project"}], "energy_above_that_mixture_meV_per_atom": 73}, "structure": {"cell": {"a": 5.01, "b": 15.046, "c": 7.11}, "sites": [["Y", "4k", 0, 0, 0.2358], ["Y", "8n", 0, 0.3282, 0.2459], ["Pd", "2b", 0.5, 0, 0], ["Pd", "4i", 0, 0.1659, 0], ["Pd", "4j", 0, 0.1574, 0.5], ["Sn", "2c", 0.5, 0, 0.5]], "relaxed_in": "r²SCAN", "before_relaxation": {"source": "a calculated one from the Alexandria database", "space_group": "Cmmm", "cell": {"a": 5.04, "b": 15.168, "c": 7.113}, "sites": [["Y", "4k", 0, 0, 0.2365], ["Y", "8n", 0, 0.3287, 0.2463], ["Pd", "2b", 0.5, 0, 0], ["Pd", "4i", 0, 0.1667, 0], ["Pd", "4j", 0, 0.1578, 0.5], ["Sn", "2c", 0.5, 0, 0.5]]}}, "notes_on_the_results": {"notes": ["No lower state came from starting with parallel or opposed spins."]}, "run_times": {"relaxation_and_ground_state": ["The learned potential PET-MAD, first guess at the structure, which DFT may not use (12 atoms): 16 s on 4 vCPUs (AMD EPYC).", "r²SCAN single point, 9 runs (12 atoms): from 25 s (144 k-points, light settings) to 62 s (144 k-points, spin-polarised, light settings) on 4 vCPUs (Intel Xeon), summing to 6.7 min.", "r²SCAN single point, 3 runs (12 atoms, 144 k-points, spin-polarised, light settings): 20 to 38 s each on 16 vCPUs (Intel Xeon), summing to 82 s.", "r²SCAN relaxation (12 atoms, 144 k-points, 5 steps): 21 s on 16 vCPUs (Intel Xeon).", "r²SCAN single point with band energies (12 atoms, 162 k-points, bands at 190 k-points): 21 s on 16 vCPUs (Intel Xeon).", "r²SCAN single point with density of states (12 atoms, 72 k-points, 576-point k-mesh for the density of states): 24 s on 16 vCPUs (Intel Xeon).", "r²SCAN+SOC single point with density of states (12 atoms, 72 k-points, 576-point k-mesh for the density of states): 1.7 min on 16 vCPUs (Intel Xeon).", "Together these used 95 vCPU-minutes."]}}